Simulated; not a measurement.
{"formula": "BaCaAsCl", "space_group": "R3m", "property": "band gap", "method": {"name": "HSE06, without phonons or spin–orbit coupling, but for the values that name the coupling", "program": "dft", "known_error": "In our tests on 150 semiconductors to which it gave 1 to 4 eV, HSE06 missed the measured gap by 0.3 eV on average, and was up to about 1 eV too narrow in ionic ones."}, "notes": ["In our tests on 16 gaps under 4 eV, HSE06 with the coupling was 0.2 eV narrower than measured on average, and it can be 1 eV narrower in an ionic crystal.", "Coordinates of k are in the reciprocal axes of the conventional cell."], "structure": {"cell": {"a": 4.489, "c": 21.321}, "sites": [["Ba", "3a", 0, 0, 0], ["Ca", "3a", 0, 0, 0.4832], ["As", "3a", 0, 0, 0.7527], ["Cl", "3a", 0, 0, 0.237]], "relaxed_in": "r²SCAN+rVV10", "starting_structure": "a calculated one from the Open Quantum Materials Database"}, "values": {"band_gap_eV": 1.87, "gap_type": "indirect", "valence_top_at": "Γ", "conduction_bottom_at": "zone-boundary point k = (0, 0.5, 1)", "least_direct_gap_eV": 2.07, "least_direct_gap_at": "zone-boundary point k = (0, 0.5, 1)", "band_gap_with_spin_orbit_eV": 1.8}, "ground_state": {"method": "r²SCAN+rVV10", "program": "dft", "energy_above_hull_meV_per_atom": 60, "band_gap_eV": 1.43, "magnetic_order": "none"}, "notes_on_the_results": {"notes": ["The gap with spin–orbit coupling is HSE06's, less the 0.07 eV that the coupling takes from the gap in r²SCAN on this structure."]}, "run_times": {"this_property": ["HSE06 single point with band energies (4 atoms, 108 k-points, bands at 2 k-points): 22 s on 16 vCPUs (Intel Xeon).", "r²SCAN single point, 2 runs (4 atoms): 7 s (108 k-points) and 13 s (338 k-points) on 4 vCPUs (Intel Xeon).", "r²SCAN single point with band energies, 2 runs (4 atoms, 108 k-points): 8 s (bands at 8 k-points) and 14 s (bands at 69 k-points) on 4 vCPUs (Intel Xeon).", "r²SCAN+SOC single point with band energies (4 atoms, 108 k-points, with a search for the band edges over many further k-points): 19 s on 16 vCPUs (Intel Xeon).", "Together these used 14 vCPU-minutes.", "Of these, the runs added for a study of the band edges with spin–orbit coupling (methods run: r²SCAN, r²SCAN+SOC) used 7.9 vCPU-minutes.", "A calculation may also rest on runs that weren't added for it."]}}